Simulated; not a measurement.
{"formula": "Pd2Pt3Zn4", "space_group": "P-3m1", "property": "electric field gradients and quadrupole couplings", "method": {"name": "r²SCAN", "program": "our DFT code", "known_error": "These runs use's own PAW data, which differ from the ground state's."}, "notes": ["The gradients are for atoms at rest. Vzz is the tensor's principal value of largest size. A coupling is the size of eQVzz/h, for the isotope's tabulated quadrupole moment Q (Stone, IAEA, INDC(NDS)-0833, 2021). A site's number counts its element's sites in the structure's order.", "Spin–orbit coupling is left out, which can move the gradients at and beside Pt. In our tests it moved some heavy elements' by next to nothing, and Bi's in Bi₂Se₃ by over half."], "caution": "Some of these results are doubtful; see the notes after them.", "structure": {"cell": {"a": 4.283, "c": 8.068}, "sites": [["Pd", "2d", "1/3", "2/3", 0.2133], ["Pt", "1a", 0, 0, 0], ["Pt", "2d", "1/3", "2/3", 0.5784], ["Zn", "2c", 0, 0, 0.3349], ["Zn", "2d", "1/3", "2/3", 0.8923]], "relaxed_in": "r²SCAN", "starting_structure": "a calculated one from the Alexandria database"}, "values": {"sites": {"Pd": {"Vzz_1e21_V_per_m2": -1.78, "asymmetry": 0.0, "isotope": "105Pd", "quadrupole_coupling_size_MHz": 28.3, "highest_NQR_line_MHz": 8.5}, "Pt1": {"Vzz_1e21_V_per_m2": 3.11, "asymmetry": 0.0, "Vzz_axis": "along c (towards a neighbouring Zn)"}, "Pt2": {"Vzz_1e21_V_per_m2": 3.48, "asymmetry": 0.0, "Vzz_axis": "along c (towards a neighbouring Zn)"}, "Zn1": {"Vzz_1e21_V_per_m2": 3.75, "asymmetry": 0.0, "isotope": "67Zn", "quadrupole_coupling_size_MHz": 11.1, "highest_NQR_line_MHz": 3.32}, "Zn2": {"Vzz_1e21_V_per_m2": -1.81, "asymmetry": 0.0, "isotope": "67Zn", "quadrupole_coupling_size_MHz": 5.33, "highest_NQR_line_MHz": 1.6}}}, "ground_state": {"method": "r²SCAN", "program": "our DFT code", "energy_above_hull_meV_per_atom": 44, "magnetic_order": "none"}, "notes_on_the_results": {"notes": ["At Pt2, a coarser mesh of k-points changes the gradient by 6%.", "By Löwdin's projections in our DFT code, Pt1's d orbitals hold 9.39 electrons, and dxy + dx²−y² − (dxz + dyz)/2 − dz² is −0.02, with z along the axis of Vzz; Pt2's d orbitals hold 9.30 electrons, and dxy + dx²−y² − (dxz + dyz)/2 − dz² is +0.02, with z along the axis of Vzz. These counts move charge from anions to cations, so they compare only between sites with like neighbours, and to about 0.03 electron. A positive imbalance makes Vzz more positive, but uneven p orbitals, which aren't counted, often outweigh it.", "The gradient at Pd, Pt1 and Pt2 is what is left of large parts that cancel. In our repeats of gradients over 0.3 × 10²¹ V/m² that passed our other checks, our DFT code's and VASP's sizes differed by over a quarter at 3 of 36 sites of Pd.", "At Pd, Zn1 and Zn2, a coarser mesh of k-points may change the gradient by up to a quarter, or by 0.04 × 10²¹ V/m² where it is small.", "We haven't compared a gradient at Pt1 and Pt2 with measurement, so the known error doesn't cover it."]}, "run_times": {"this_property": ["Our DFT code, r²SCAN single point with electric field gradients (9 atoms, 3,630 k-points): 32 s on 4 vCPUs (AMD EPYC).", "Our DFT code, r²SCAN single point with electric field gradients on a coarser k-mesh as a check (9 atoms, 1,800 k-points): 56 s on 4 vCPUs (Intel Xeon).", "Our DFT code, r²SCAN single point (9 atoms, 882 k-points): 35 s on 4 vCPUs (AMD EPYC).", "Together these used 8.2 vCPU-minutes."]}}